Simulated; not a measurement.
{"formula": "Sr2La4P3O2", "space_group": "I4/mmm", "property": "Bader charges", "method": {"name": "r²SCAN+rVV10, with Bader's analysis of the density", "program": "our DFT code", "known_error": "In our tests on over 100 crystals, our DFT code's and VASP's mean charges of an element differed by 0.01 e in the median, and by about 0.3 e at most, in perchlorates, where our DFT code's match a calculation with all the electrons."}, "notes": ["Sites are numbered by element in the order of the structure's list, and are given only where an element's atoms differ by 0.05 e or more.", "A Bader charge is not an oxidation state: in a salt it's usually smaller, and in an alloy it also counts how the atoms share the space.", "Our own script averages the atoms' charges, and gives any maximum of the density on a bond between two like atoms of a non-metal or metalloid to those atoms.", "Electrons between the atoms, as in an electride, count as an atom's unless the density has a maximum there."], "structure": {"cell": {"a": 4.753, "c": 24.265}, "sites": [["Sr", "4e", 0, 0, 0.2981], ["La", "8g", 0, 0.5, 0.0787], ["P", "2a", 0, 0, 0], ["P", "4e", 0, 0, 0.1705], ["O", "4e", 0, 0, 0.3986]], "relaxed_in": "r²SCAN+rVV10", "starting_structure": "a calculated one from the Alexandria database"}, "values": {"mean_charges_e": {"Sr": 1.46, "La": 1.48, "P": -1.99, "O": -1.44}, "charges_of_unlike_sites_e": {"P1": -2.02, "P2": -1.97}, "mean_basin_volumes_Å3": {"Sr": 21.3, "La": 22.1, "P": 38.5, "O": 13.7}}, "ground_state": {"method": "r²SCAN+rVV10", "program": "our DFT code", "energy_above_hull_meV_per_atom": 77, "magnetic_order": "none"}, "run_times": {"this_property": ["Our DFT code, r²SCAN+rVV10 single point with Bader charges (11 atoms, 324 k-points): 58 s on 4 vCPUs (Intel Xeon)."]}}